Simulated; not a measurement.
{"material": "amorphous SiO₂/largely crystalline HfO₂ with an oxide layer of 75% Sc and 25% Y", "family": "dipole layers between amorphous silica and largely crystalline hafnia", "design": {"dopant": "Y", "codopant": "Sc", "share": 75}, "added_cations_1e14_per_cm2": {"Sc": 5.44, "Y": 1.81}, "method": "Learned potentials made this structure. NEP89 quenched the two films, and PET-MAD relaxed them, and then, with every mass set to 25 u, melted the middle of the stack at 5000 K, held it at 3200 K for 4.5 ps, cooled it to 1400 K in 9 ps and then to 100 K, and relaxed it. r²SCAN at 500 eV (PAW, Γ point, dipole correction) then relaxed it for up to 12 steps, towards 0.12 eV/Å. Atoms tagged 0 stayed where the potentials put them, and those tagged 2 moved as one body. The undoped stacks' and crystalline oxides' values were calculated beforehand in the DFT code, with the same PAW files. A threshold shift is the vacuum step of a blank, which is the same stack with a layer of HfO₂, less this stack's.", "check_against_measurements": "This method missed its check: for six elements, differences between mean shifts were 0.32 V off, where 0.25 was allowed and predicting no change gives 0.44. That supports a large change's direction, and not its size. The other quantities are unchecked. Measured with Sc alone, in other stacks: −0.05 V for a whole film of its oxide, with fixed charge taken out (Adachi et al., ECS Transactions 11(4), 157, 2007). Measured with Y alone, in other stacks: −0.14 V for 0.1 nm of its oxide, and −0.22 V for 0.7 nm (Zheng et al., IEEE Transactions on Electron Devices, 2022).", "limits": "There is no silicon channel, gate metal or fixed charge, and the layer was put at the interface by hand. The potentials have no explicit long-range electrostatics. PET-MAD's energies favour large dipoles more than r²SCAN's do, so it probably exaggerates differences between layers. The slab's free faces can set its gap. The melt's height is fixed by an assumed volume for each oxide, which the added thickness mostly repeats.", "note": "This is one small glass. Its step scatters from glass to glass by 0.6 to 1.2 V, depending on the layer, so only the mean of many is a prediction. A state's shares are as the DFT code divides it among the atoms, and another division would give other shares.", "zero_of_the_shifts": "The blank only adds HfO₂ to HfO₂, which should shift nothing, yet its vacuum step lies 0.26 ± 0.05 V from that of the stack with no layer, for an unknown cause. So the zero of these shifts is unsure by about that much, and those from the blank were mostly more negative than the measured ones. This layer's mean shift is negative from the blank and positive from the stack with no layer, so the calculation doesn't show which way it moves a threshold.", "threshold_shift_of_all_cells_V": {"mean": -0.136, "standard_error": 0.066, "cells": 128, "mean_from_the_stack_with_no_layer": 0.129}, "r2SCAN": {"vacuum_step_hafnia_less_silica_eV": -0.545, "slab_gap_eV": 3.632, "highest_filled_state_shares": {"O": 0.96, "Si": 0.0, "Hf": 0.04, "Sc": 0.0, "Y": 0.0}, "lowest_empty_state_shares": {"O": 0.43, "Si": 0.01, "Hf": 0.23, "Sc": 0.31, "Y": 0.03}, "threshold_shift_V": -0.251, "largest_force_left_eV_per_angstrom": 0.164, "dopants": {"Sc": {"effective_coordination_number": 4.8, "oxygen_bond_angstrom": 2.066, "share_of_its_oxygens_on_Si": 0.45, "share_of_its_oxygens_on_Hf": 0.55}, "Y": {"effective_coordination_number": 4.34, "oxygen_bond_angstrom": 2.225, "share_of_its_oxygens_on_Si": 0.44, "share_of_its_oxygens_on_Hf": 0.44}}, "Si_O_Si_bridges": 42, "oxygens_on_one_Si": 12, "O_O_bonds": 0}, "structure_from_the_learned_potentials": {"cell_angstrom": [10.5, 10.5, 29.0], "elements": "O Si O O Si O O O Si O O O Si Si O O Si O O Si Si Si O O O O O O O Si Si O O Si O Si Si O Si O O O O O O O Si O O Si O Si O Si O Si O O O Si O O O Si O O Si Si O O O O O O Hf O O Hf O Hf O Hf O O Hf O O O O O O Hf O O Hf Hf O O Hf O Hf O O O O O O Hf Hf Hf O Hf O Hf Hf O Hf O O O O Hf O O O Hf Hf O O Hf O O O Hf O O Hf O O O Hf O O O O O O Sc O Sc O O Y O O Sc O O O Sc Y O Sc Sc", "tags": "11101001111001111000000001101101110011010000100011111010011010010000101122212222121121212211212111112211211111222112112211221221122212111222122111111111111111111111", "positions_angstrom": [[1.709, 9.999, 11.654], [4.63, 6.972, 13.6], [5.958, 6.138, 9.282], [5.727, 4.44, 7.466], [7.577, 10.19, 14.912], [9.86, 3.636, 6.067], [4.069, 10.345, 7.805], [7.379, 8.22, 10.671], [1.94, 1.079, 11.088], [6.943, 3.867, 9.856], [2.058, 4.835, 14.698], [3.89, 1.062, 5.463], [5.192, 7.603, 6.251], [6.001, 1.141, 11.088], [0.811, 5.224, 10.429], [3.149, 5.935, 9.429], [1.558, 6.314, 9.484], [2.062, 2.992, 5.815], [9.553, 6.292, 6.225], [6.739, 4.906, 8.624], [4.602, 10.347, 6.26], [10.162, 10.208, 6.692], [0.714, 2.523, 8.003], [4.682, 3.587, 5.378], [3.867, 2.398, 7.721], [4.788, 5.402, 13.371], [2.108, 2.042, 12.333], [0.279, 1.008, 5.895], [8.882, 2.255, 9.111], [8.533, 8.657, 9.565], [3.622, 2.554, 6.102], [1.422, 7.799, 10.152], [5.149, 1.914, 12.223], [5.837, 8.498, 11.151], [6.201, 0.14, 6.427], [4.479, 6.776, 9.094], [0.66, 8.752, 11.223], [0.514, 1.429, 10.428], [4.22, 1.172, 8.747], [3.084, 1.065, 9.936], [7.399, 4.626, 5.49], [4.439, 8.884, 5.553], [8.222, 4.952, 7.938], [5.248, 6.187, 5.456], [5.592, 1.406, 9.537], [1.017, 6.368, 7.932], [5.783, 4.693, 5.874], [9.318, 7.638, 8.56], [0.418, 7.999, 12.635], [9.984, 5.118, 11.416], [6.325, 0.623, 14.323], [5.189, 1.688, 13.826], [3.121, 7.649, 13.51], [8.778, 4.847, 6.391], [5.731, 10.085, 11.392], [7.301, 9.563, 6.93], [8.658, 9.953, 6.151], [10.463, 5.158, 13.001], [8.409, 0.854, 15.742], [10.303, 7.266, 7.316], [7.517, 1.678, 11.239], [10.142, 0.188, 8.246], [4.367, 7.405, 7.621], [8.138, 2.912, 10.378], [7.586, 9.566, 8.533], [0.325, 8.695, 6.662], [10.347, 1.604, 9.014], [0.586, 2.57, 6.387], [9.237, 3.686, 11.259], [6.732, 8.081, 6.528], [9.716, 9.226, 10.578], [4.643, 8.008, 10.18], [8.831, 9.438, 21.607], [5.332, 6.715, 21.806], [1.833, 8.19, 23.192], [6.997, 0.422, 20.102], [3.574, 1.794, 23.616], [0.078, 0.353, 22.086], [5.325, 4.186, 21.61], [0.079, 5.602, 22.093], [7.122, 4.878, 19.377], [5.334, 8.189, 23.197], [10.234, 6.871, 15.043], [2.977, 8.19, 19.419], [7.08, 0.351, 22.093], [9.624, 2.788, 18.501], [7.078, 1.791, 23.621], [7.711, 3.928, 16.008], [0.082, 9.485, 23.559], [1.83, 6.715, 21.804], [6.889, 9.194, 15.994], [9.057, 4.731, 18.843], [1.828, 1.466, 21.8], [7.808, 5.714, 14.142], [8.826, 2.938, 23.197], [1.811, 9.875, 19.396], [3.591, 9.383, 15.717], [3.937, 5.983, 20.022], [8.842, 8.447, 19.551], [5.222, 7.06, 15.138], [1.826, 2.937, 23.193], [7.085, 9.485, 23.569], [1.844, 6.549, 17.184], [5.703, 7.803, 12.621], [3.581, 7.045, 23.616], [4.964, 1.238, 16.996], [4.749, 2.933, 19.208], [5.155, 4.754, 18.85], [9.315, 4.695, 15.053], [5.19, 8.495, 16.63], [0.078, 1.79, 23.617], [3.58, 5.602, 22.091], [8.831, 6.716, 21.805], [2.765, 4.577, 16.627], [1.982, 6.37, 19.297], [8.829, 1.468, 21.804], [10.424, 7.063, 17.042], [1.345, 0.506, 14.873], [3.584, 9.488, 23.568], [0.083, 7.043, 23.62], [0.047, 0.291, 20.024], [8.701, 1.182, 19.343], [5.337, 9.436, 21.611], [5.33, 1.464, 21.807], [10.025, 5.073, 16.972], [8.833, 8.189, 23.194], [7.079, 5.601, 22.094], [0.092, 5.578, 19.887], [8.797, 9.973, 18.32], [3.579, 0.352, 22.09], [7.069, 4.234, 23.571], [1.836, 9.436, 21.606], [5.264, 6.959, 18.004], [5.326, 2.939, 23.196], [7.162, 1.925, 18.189], [0.455, 8.133, 18.885], [5.097, 7.976, 19.753], [8.82, 4.188, 21.613], [7.083, 7.041, 23.622], [1.826, 4.186, 21.61], [5.341, 1.079, 19.003], [0.071, 4.233, 23.567], [3.575, 4.236, 23.568], [3.511, 0.383, 19.934], [8.805, 6.869, 18.217], [1.615, 0.263, 17.626], [3.725, 1.133, 14.268], [1.353, 6.466, 13.769], [7.057, 7.863, 20.04], [6.016, 4.982, 14.948], [2.206, 2.678, 16.228], [2.534, 4.579, 18.555], [10.484, 1.403, 16.421], [10.308, 2.951, 14.825], [4.755, 4.604, 16.781], [6.793, 2.123, 16.269], [8.36, 9.408, 13.79], [5.224, 9.496, 18.434], [5.592, 2.999, 14.658], [2.625, 9.85, 13.96], [8.628, 7.433, 13.018], [9.024, 6.35, 11.176], [3.141, 0.831, 16.384], [1.713, 2.731, 14.152]]}, "structure_after_r2SCAN": {"cell_angstrom": [10.5, 10.5, 29.0], "elements": "O Si O O Si O O O Si O O O Si Si O O Si O O Si Si Si O O O O O O O Si Si O O Si O Si Si O Si O O O O O O O Si O O Si O Si O Si O Si O O O Si O O O Si O O Si Si O O O O O O Hf O O Hf O Hf O Hf O O Hf O O O O O O Hf O O Hf Hf O O Hf O Hf O O O O O O Hf Hf Hf O Hf O Hf Hf O Hf O O O O Hf O O O Hf Hf O O Hf O O O Hf O O Hf O O O Hf O O O O O O Sc O Sc O O Y O O Sc O O O Sc Y O Sc Sc", "tags": "11101001111001111000000001101101110011010000100011111010011010010000101122212222121121212211212111112211211111222112112211221221122212111222122111111111111111111111", "positions_angstrom": [[1.744, 10.015, 11.602], [4.69, 6.904, 13.465], [5.962, 6.14, 9.27], [5.727, 4.44, 7.466], [7.575, 10.163, 14.525], [9.86, 3.636, 6.067], [4.069, 10.345, 7.805], [7.418, 8.155, 10.627], [1.952, 1.114, 11.083], [6.956, 3.877, 9.859], [2.242, 4.94, 14.601], [3.89, 1.062, 5.463], [5.192, 7.603, 6.251], [6.032, 1.131, 10.988], [0.864, 5.171, 10.384], [3.163, 5.92, 9.418], [1.577, 6.303, 9.468], [2.062, 2.992, 5.815], [9.553, 6.292, 6.225], [6.739, 4.906, 8.624], [4.602, 10.347, 6.26], [10.162, 10.208, 6.692], [0.714, 2.523, 8.003], [4.682, 3.587, 5.378], [3.867, 2.398, 7.721], [4.904, 5.367, 13.124], [2.093, 2.13, 12.284], [0.279, 1.008, 5.895], [8.883, 2.264, 9.08], [8.552, 8.668, 9.549], [3.622, 2.554, 6.102], [1.44, 7.793, 10.118], [5.102, 1.914, 12.038], [5.888, 8.49, 11.105], [6.201, 0.14, 6.427], [4.479, 6.776, 9.094], [0.689, 8.773, 11.176], [0.518, 1.422, 10.419], [4.22, 1.172, 8.747], [3.107, 1.086, 9.94], [7.399, 4.626, 5.49], [4.439, 8.884, 5.553], [8.222, 4.952, 7.938], [5.248, 6.187, 5.456], [5.642, 1.397, 9.436], [1.017, 6.368, 7.932], [5.783, 4.693, 5.874], [9.318, 7.638, 8.56], [0.471, 8.006, 12.579], [10.075, 5.043, 11.407], [6.279, 0.575, 14.056], [5.115, 1.637, 13.629], [3.179, 7.572, 13.361], [8.778, 4.847, 6.391], [5.789, 10.076, 11.284], [7.301, 9.563, 6.93], [8.658, 9.953, 6.151], [10.659, 4.98, 12.959], [8.405, 0.796, 15.354], [10.303, 7.266, 7.316], [7.537, 1.667, 11.202], [10.142, 0.188, 8.246], [4.367, 7.405, 7.621], [8.15, 2.91, 10.358], [7.586, 9.566, 8.533], [0.325, 8.695, 6.662], [10.347, 1.604, 9.014], [0.586, 2.57, 6.387], [9.27, 3.648, 11.24], [6.732, 8.081, 6.528], [9.745, 9.24, 10.542], [4.656, 8.001, 10.177], [9.096, 9.546, 21.422], [5.596, 6.823, 21.621], [2.097, 8.298, 23.007], [7.322, 0.491, 19.885], [3.838, 1.902, 23.43], [0.343, 0.461, 21.9], [5.589, 4.294, 21.424], [0.343, 5.71, 21.908], [7.237, 5.181, 19.47], [5.598, 8.297, 23.011], [10.324, 6.892, 14.942], [3.246, 8.28, 19.14], [7.344, 0.459, 21.908], [9.695, 3.128, 18.698], [7.342, 1.899, 23.436], [7.715, 3.811, 15.728], [0.346, 9.593, 23.374], [2.094, 6.823, 21.619], [7.001, 9.062, 15.581], [9.176, 5.014, 18.974], [2.093, 1.574, 21.615], [7.904, 5.712, 14.06], [9.09, 3.046, 23.012], [2.064, 9.937, 19.216], [3.734, 9.302, 15.605], [4.184, 6.121, 19.885], [9.166, 8.812, 19.311], [5.218, 6.929, 15.018], [2.091, 3.045, 23.008], [7.349, 9.593, 23.384], [1.963, 6.432, 17.037], [5.758, 7.832, 12.585], [3.846, 7.153, 23.43], [5.072, 1.223, 16.824], [5.135, 2.951, 19.012], [5.306, 4.822, 18.715], [9.334, 4.633, 15.041], [5.355, 8.442, 16.44], [0.343, 1.898, 23.432], [3.844, 5.71, 21.906], [9.095, 6.824, 21.62], [3.021, 4.535, 16.48], [2.267, 6.467, 19.117], [9.093, 1.576, 21.618], [10.576, 7.059, 16.928], [1.333, 0.072, 14.802], [3.848, 9.596, 23.382], [0.347, 7.151, 23.435], [0.197, 0.263, 19.836], [8.94, 1.385, 19.12], [5.601, 9.544, 21.426], [5.594, 1.572, 21.622], [9.919, 5.148, 16.928], [9.097, 8.297, 23.008], [7.343, 5.709, 21.909], [0.406, 5.755, 19.733], [9.234, 10.254, 17.88], [3.843, 0.46, 21.905], [7.334, 4.342, 23.385], [2.1, 9.544, 21.421], [5.511, 6.953, 17.837], [5.59, 3.047, 23.01], [7.424, 1.869, 17.858], [0.716, 8.256, 18.658], [5.442, 8.036, 19.575], [9.085, 4.296, 21.427], [7.348, 7.149, 23.436], [2.091, 4.294, 21.425], [5.595, 1.071, 18.804], [0.336, 4.341, 23.381], [3.839, 4.344, 23.382], [3.784, 0.445, 19.731], [9.027, 7.088, 18.192], [1.797, 0.367, 17.487], [3.706, 0.958, 14.046], [1.392, 6.483, 13.675], [7.372, 8.161, 19.809], [6.091, 4.904, 14.742], [2.462, 2.69, 15.909], [2.992, 4.652, 18.426], [10.481, 0.988, 16.129], [10.397, 2.91, 14.874], [4.991, 4.594, 16.609], [6.827, 2.029, 16.004], [8.356, 9.492, 13.334], [5.514, 9.513, 18.194], [5.492, 2.936, 14.483], [2.705, 9.668, 13.831], [8.65, 7.434, 12.953], [9.138, 6.296, 11.204], [3.262, 0.793, 16.174], [1.693, 3.046, 14.008]]}, "run_times": ["melt and quench of 2 cells with the learned potential PET-MAD, 64 runs (164 atoms): 3,015 to 5,520 s each on 4 vCPUs (AMD EPYC, Intel Xeon).", "r²SCAN relaxation, 128 runs (164 atoms): 101 to 997 s each on 16 vCPUs (AMD EPYC, Intel Xeon).", "HSE06 single point, 4 runs (164 atoms): 421 to 898 s each on 16 vCPUs (AMD EPYC, Intel Xeon)."]}